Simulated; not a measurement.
{"molecule": "ZrEtCl3", "what": "The cross section and rate for the ionisation of trichloro(ethyl)zirconium by electrons, with its polarisability, in the gas", "formula": "C2H5Cl3Zr", "ligands": {"Et": "ethyl"}, "about": "Each species is calculated as one molecule in vacuum, in its lowest form found. Molecules are chosen to fill series, and some have never been made.", "series": ["The ions of MEtCl3, in the gas", "The ions of ZrCl3X, in the gas", "The ions of ZrEt₄₋ₙClₙ, in the gas", "The ions of ZrEtClₙ, in the gas"], "method": {"structure": "The lowest form found of the neutral, a singlet, from starts that the learned potential OrbMol-v2 proposed. It was relaxed in ωB97X-D3(BJ), in PySCF.", "cross_section": "The binary-encounter-Bethe (BEB) model of Kim and Rudd (Phys. Rev. A 50, 3954), a formula with no fitted constant, on the binding and kinetic energies of Hartree–Fock orbitals from PySCF 2.15.1. Those are in def2-TZVP. The level with the largest share (100%) of the orbital that ωB97X-D3(BJ)'s ion lacks is moved to ωB97M-V's vertical ionisation energy, as is any that lies above that, and the others keep Hartree–Fock's energies, which are often too deep. The rates depend strongly on those levels, so they're rougher than the peak. It's the total over all the ions that a collision gives, but leaves out excitation followed by autoionisation. Orbitals of like energies are listed together. Atoms beyond Ne have that basis uncontracted, and SBKJC core potentials, after Huo and Kim (Chem. Phys. Lett. 319, 576). Ionisation from those cores is left out.", "on_G₀W₀'s_levels": "The same sum, on ωB97X-D3(BJ)'s orbitals in that basis, with their binding energies from PySCF's G₀W₀ (density-fitted, by analytic continuation), and with no level moved. Each estimates a band of the photoelectron spectrum, without spin–orbit coupling, though beyond about 20 eV a real band often breaks up into satellites. Levels that DFT puts deeper than 40 eV only keep DFT's energies, and are marked so. A level's make-up is Löwdin's, in the free atoms' orbitals.", "dipole_and_polarisability": "ωB97M-V without its VV10 term, in PySCF, with all electrons in x2c-TZVPPall and diffuse functions. The polarisability is the electronic part alone, from the dipole in small static fields."}, "checks_against_measurements": ["On 1 measured peak cross section of a transition metal's compound, BEB on Hartree–Fock's levels is off by 0.30 Å² (2.0%), but that is too few to judge. BEB on G₀W₀'s levels is off by 9.7%.", "The rates, and the cross sections away from the peak, aren't checked.", "On 23 measured first photoelectron bands of transition metals' compounds (mostly closed shells), G₀W₀ is off by a mean of 0.25 eV (2.6%) and at most 0.7 eV, which passes the limit of 5% that was set beforehand. Their deeper levels aren't checked.", "On 16 measured polarisabilities (of hydrides, halides, three metallocenes and OsO4), ωB97M-V is off by a mean of 0.31 Å³ (3.6%), which passes the limit of 6% that was set beforehand, as do its trends. It had no case like this one, so this counts as unchecked."], "vertical_ionisation_energy_eV": {"ωB97M-V": 9.83, "PBE0-D3(BJ)": 9.66, "r²SCAN-D4": 9.48, "B2GP-PLYP-D3(BJ)": 9.75, "CCSD(T)": 9.85}, "Hartree–Fock_orbitals_[binding_eV,kinetic_eV,electrons]": [[11.0, 33.8, 2, "moved to the ionisation energy"], [12.7, 23.5, 2], [13.0, 23.1, 4], [13.4, 22.5, 6], [13.9, 27.7, 2], [14.3, 26.3, 6], [14.6, 28.2, 2], [16.2, 25.5, 2], [17.0, 23.8, 2], [23.1, 33.9, 2], [28.0, 34.7, 2], [29.3, 16.1, 6], [43.4, 40.4, 6], [70.8, 27.8, 2], [305.6, 435.9, 4]], "BEB_cross_section_Å²": {"10 eV": 0.0213, "12 eV": 0.294, "15 eV": 1.81, "20 eV": 6.29, "30 eV": 12.2, "50 eV": 17.0, "70 eV": 18.0, "100 eV": 17.5, "200 eV": 13.7, "500 eV": 7.98, "1000 eV": 4.82}, "its_peak": {"eV": 73, "Å²": 18.0}, "BEB_rate_coefficient_for_Maxwellian_electrons_m³_per_s": {"kT = 2 eV": {"value": 2.8e-16, "with_the_methods'_highest_and_lowest_ionisation_energies": [2.8e-16, 3.1e-16]}, "kT = 3 eV": {"value": 2.8e-15, "with_the_methods'_highest_and_lowest_ionisation_energies": [2.8e-15, 2.9e-15]}, "kT = 5 eV": {"value": 2.1e-14, "with_the_methods'_highest_and_lowest_ionisation_energies": [2.1e-14, 2.2e-14]}, "kT = 10 eV": {"value": 1.2e-13, "with_the_methods'_highest_and_lowest_ionisation_energies": [1.2e-13, 1.2e-13]}}, "on_G₀W₀'s_levels": {"G₀W₀_levels_[binding_eV,kinetic_eV,electrons,make-up]": [[10.0, 34.6, 2, "58% C 2p"], [11.9, 23.8, 2, "99% Cl 3p"], [12.1, 23.5, 4, "95% Cl 3p"], [12.5, 23.1, 6, "87% Cl 3p"], [13.0, 28.3, 2, "44% C 2p, 39% H 1s"], [13.3, 26.3, 6, "70% Cl 3p"], [13.6, 29.0, 2, "51% C 2p, 26% Cl 3p"], [15.1, 26.0, 2, "65% C 2p, 26% H 1s"], [15.8, 24.1, 2, "63% C 2p, 30% H 1s"], [20.4, 34.7, 2, "38% C 2s, 36% H 1s"], [24.3, 35.5, 2, "59% C 2s, 29% H 1s"], [24.5, 16.1, 6, "89% Cl 3s"], [38.3, 40.3, 6, "97% Zr 4p"], [62.3, 27.9, 2, "97% Zr 4s", "DFT's"], [279.7, 435.5, 4, "99% C 1s", "DFT's"]], "BEB_cross_section_Å²": {"12 eV": 0.265, "15 eV": 2.82, "20 eV": 7.92, "30 eV": 14.6, "50 eV": 19.6, "70 eV": 20.5, "100 eV": 19.7, "200 eV": 15.3, "500 eV": 8.8, "1000 eV": 5.29}, "its_peak": {"eV": 70, "Å²": 20.5}, "BEB_rate_coefficient_for_Maxwellian_electrons_m³_per_s": {"kT = 2 eV": 3.8e-16, "kT = 3 eV": 3.7e-15, "kT = 5 eV": 2.7e-14, "kT = 10 eV": 1.4e-13}, "agreement": "Its first level, at 10.03 eV, is 2% above ωB97M-V's vertical ionisation energy. Its peak is 14% above that on Hartree–Fock's levels, and its rate at kT = 3 eV is 33% above theirs."}, "in_ωB97M-V": {"dipole_moment_D": 1.71, "mean_polarisability_Å³": 16.2}, "atoms_in_ωB97X-D3(BJ)_Å": "Zr 0.000 0.000 0.000; C 0.779 -0.374 -2.918; C 0.321 -1.248 -1.741; H 0.034 0.387 -3.168; H 0.945 -0.971 -3.820; H 1.717 0.142 -2.694; H -0.614 -1.775 -1.972; H 1.068 -2.013 -1.494; Cl -1.677 1.493 -0.635; Cl -0.666 -1.455 1.692; Cl 2.067 0.997 0.415", "run_times": ["ωB97X-D3(BJ) relaxations of a neutral species, with its vibrations, and its single points in four functionals and with spin–orbit coupling, and its ions at that structure, its Hartree–Fock orbitals and its dipole in small fields, in PySCF (11 atoms): 1,041 s on 8 vCPUs (Intel Xeon).", "ωB97X-D3(BJ) single points of a neutral and its cation, with the neutral's Hartree–Fock orbitals and G0W0 levels, in PySCF (11 atoms): 123 s on 8 vCPUs (Intel Xeon)."]}